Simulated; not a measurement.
{"formula": "Ba3Pd2As3", "space_group": "Cmcm", "property": "relaxed structure and formation energy", "method": {"name": "r²SCAN+rVV10", "program": "dft", "known_error": "On compounds with a large volume per atom in our tests, it missed measured formation enthalpies by 0.06 eV per atom and volumes by 1.7% on average. Its competing phases and elements may have used any of our builds. Put on one zero, their energies agreed within 0.13 meV per atom in nine of ten, but about one magnetic run in fifty ended in another state."}, "notes": ["A learned potential took the relaxation's first steps, and DFT finished it. No distortion of lower symmetry was looked for, except any that an order of spins or orbitals brings, so the crystal may be unstable against one.", "The hull is built from a list of measured and predicted phases of these elements, in the same method. Most of those were relaxed by a learned potential and then loosely by DFT, which in a few left the potential's cell as it was.", "In our tests the cohesive energies of 22 transition metals missed by 0.4 eV per atom on average, and a compound carries its elements' errors in proportion.", "The states at the Fermi level are averaged over about 0.1 eV.", "A label such as Ba1 counts that element's sites, in the structure's order.", "The formation energy is relative to bcc Ba, fcc Pd (ferromagnetic in r²SCAN+rVV10, unlike the real metal; the moments lower that metal by about 10 meV per Pd atom) and grey As.", "Our list of phases has no other structure of this formula, so none was compared."], "structure": {"cell": {"a": 4.419, "b": 11.797, "c": 16.606}, "sites": [["Ba", "4c", 0, 0.0537, 0.25], ["Ba", "8f", 0, 0.3504, 0.0932], ["Pd", "8f", 0, 0.3618, 0.6215], ["As", "4c", 0, 0.7622, 0.25], ["As", "8f", 0, 0.076, 0.0529]], "relaxed_in": "r²SCAN+rVV10", "before_relaxation": {"source": "a calculated one from the Alexandria database", "space_group": "Cmcm", "cell": {"a": 4.481, "b": 11.981, "c": 16.857}, "sites": [["Ba", "4c", 0, 0.0525, 0.25], ["Ba", "8f", 0, 0.3495, 0.0921], ["Pd", "8f", 0, 0.363, 0.6214], ["As", "4c", 0, 0.7597, 0.25], ["As", "8f", 0, 0.0754, 0.054]]}}, "values": {"formation_energy_eV_per_atom": -1.101, "energy_above_hull_meV_per_atom": 28, "cohesive_energy_eV_per_atom": 4.2, "band_gap_eV": 0.0, "states_at_fermi_level_per_eV_per_atom": 0.27, "unenhanced_sommerfeld_coefficient_mJ_per_K2_per_mol_of_atoms": 0.65, "density_g_per_cm3": 6.52, "volume_Å3_per_atom": 27.05, "magnetic_order": "none", "dimensions_of_bonding": 3, "is_polar": false, "nearest_neighbours_Å": {"As–As": 2.51, "Pd–As": 2.59, "Ba–Pd": 3.23, "Ba–As": 3.28}, "neighbours": {"Ba1": "4 Pd at 3.23 Å and 5 As (2 at 3.28, 2 at 3.31 and 1 at 3.44 Å)", "Ba2": "7 As at 3.31 to 3.57 Å and 4 Pd (2 at 3.37, 1 at 3.43 and 1 at 3.57 Å)", "Pd": "3 As at 2.59 Å and 2 Ba at 3.23 Å [PdAs₃ trigonal plane]", "As1": "2 Pd at 2.59 Å (111° apart) and 7 Ba (2 at 3.31, 1 at 3.44 and 4 at 3.57 Å)", "As2": "1 As at 2.51 Å, 2 Pd at 2.59 Å and 6 Ba at 3.28 to 3.52 Å"}, "lowest_mixture_of_other_formulas": [{"formula": "BaPdAs", "space_group": "P6_3/mmc", "share_of_atoms": 0.625, "formation_energy_eV_per_atom": -1.07, "structure_is_by_analogy": true}, {"formula": "Ba5As4", "space_group": "Cmce", "share_of_atoms": 0.188, "formation_energy_eV_per_atom": -1.375, "structure_is_by_analogy": true}, {"formula": "Ba3Pd2As4", "space_group": "C2/m", "share_of_atoms": 0.188, "formation_energy_eV_per_atom": -1.08, "structure_is_from": "Alexandria"}], "energy_above_that_mixture_meV_per_atom": 28}, "notes_on_the_results": {"notes": ["Through its 5 As, Ba1 shares faces with 2 Ba, edges with 4 Ba and 4 Pd, and corners with 14 Ba (Ba–As–Ba 84 to 138°) and 2 Pd. Through its 7 As, Ba2 shares faces with 4 Ba, edges with 7 Ba and 4 Pd, and corners with 10 Ba and 6 Pd. Through its 3 As, Pd shares edges with 6 Ba, and corners with 7 Ba and 3 Pd (Pd–As–Pd 111 to 117°).", "The relaxed crystal is itself among the listed phases, one from Alexandria.", "No moments survive from a start with parallel spins.", "Its electrons could fill whole bands, but these overlap the next by at least 1.51 eV."]}, "run_times": {"relaxation_and_ground_state": ["The learned potential PET-MAD, first guess at the structure, which DFT may not use (16 atoms): 13 s on 4 vCPUs (Intel Xeon).", "r²SCAN+rVV10 single point, 2 runs (16 atoms): 15 s (96 k-points, light settings) and 23 s (24 k-points, spin-polarised) on 4 vCPUs.", "r²SCAN+rVV10 single point, 2 runs (16 atoms): 10 s (96 k-points, spin-polarised, light settings) and 20 s (216 k-points) on 16 vCPUs (AMD EPYC).", "r²SCAN+rVV10 relaxation (16 atoms, 120 k-points, 5 steps): 19 s on 16 vCPUs (AMD EPYC).", "r²SCAN+rVV10 single point with band energies (16 atoms, 120 k-points, bands at 112 k-points): 17 s on 16 vCPUs (AMD EPYC).", "Together these used 21 vCPU-minutes."]}}